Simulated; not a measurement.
{"step": "Ti(N(CH3)2)3(Cp)* → Ti(CH3NCH2)(N(CH3)2)2(Cp)* + H*", "covered_by": "N(CH3)2*, 6 in the cell, or 3.3 a nm²", "abbreviations": {"Cp": "cyclopentadienyl, C5H5"}, "face": "C54-TiSi₂(111)", "about": "Part of a network of reactions for the thermal atomic layer deposition of TiSi2 on itself. The slab was cut from the crystal at rev-vdW-DF2's lattice (a = 4.805, b = 8.267, c = 8.541 Å), and is 6.9 Å thick, with its lowest 42% of atoms held and Si outermost. In rev-vdW-DF2 it had the lowest surface energy of 26 endings of 9 low-index faces that aren't polar, each in its smallest cell, at chemical potentials midway between those of the film's equilibria with its two neighbouring solids. In rev-vdW-DF2's tests of this slab with Cl, CO and an adatom, a finer k-mesh than the energies' moved an energy of adsorption by up to 0.01 eV (1.1%), a wider cell (where the site was the same) by 0.006 eV (0.5%), and more held layers by 0.04 eV (3.5%), where the percentages are of those energies' mean size. The film is taken to be this form of the crystal, though it may grow in another, or be amorphous.", "method": "Plane-wave PAW DFT in our DFT code. rev-vdW-DF2 made the structures and vibrations, from starts that learned potentials proposed, and r²SCAN+rVV10, optB88-vdW and RPBE are single points on those structures. optB88-vdW is close kin to rev-vdW-DF2, so their agreement shows little. RPBE has no dispersion, so it binds large fragments too weakly, to the slab and to each other. A star marks what is adsorbed. Energies are electronic, with no zero-point energy unless they say so. PET-MAD ran with D3 dispersion. The slab is Ti32Si64, with its lowest 40 atoms held, in a cell of 1.82 nm² by 30 Å, with a dipole correction. Its k-mesh is 2×2 shifted for structures and 2×2 shifted for energies, which are extrapolated from a Gaussian smearing of 0.2 eV. Each energy had a search for lower electronic states. rev-vdW-DF2's also tested for a magnet, and the other methods have spin only where it found one. In a bond or a structure the slab's atoms are marked (s) and the layer's (l), and z is from the slab's highest atom under the layer alone. Atoms count as bonded within 1.22 times the sum of their covalent radii plus 0.1 Å, and hollows of different stacking aren't told apart. Wavenumbers are with the slab held still, so by the reduced mass the stretch of a bond to one of its atoms is too low, by up to about half where that atom is much the lighter. The layer is held still too, so the stretch of a heavy atom's bond to one of its light atoms can be several times too low. The layer's copies are spectators, and whatever the equation names is added to them. Every structure has that same count, which stay whole on the slab but are arranged anew, and its energy is taken against the layer alone, as its own search arranged it, which needn't be the lowest way. What is added can squeeze the spectators into the rest of a small cell, which can cost more than on a wide face at this coverage. Only a metal atom that is added, bare or in a complex, may bond to spectators, and not if one of its ligands is their like. Any other bond to one counts as another species, and so as another step. Whether such a layer would form, or last at a process's temperature, isn't tested here. Each reactant and product is at its lowest found, in a cell of its own with the whole layer. But Ti(N(CH3)2)3(Cp)* was sought by landing the free molecule, so a lower form may lie behind a barrier. A path may pass through such a form, and the values still count from the given one.", "the_layer_alone_in_rev-vdW-DF2": {"copies_by_their_bonds": {"N to 1 Si and 1 Ti": 5, "N to 1 Si": 1}}, "search": "The learned potential PET-MAD began 18 scans and 40 guesses with the bonds half made, tried tops in 64 further arrangements of the spectators, and refined the lowest. DFT tried 3 of its lowest paths, and a lower one may exist. Moves between sites, of the spectators too, are taken to be faster than the step.", "known_errors": ["Against 15 barriers of small molecules on Ru, Rh, Ir and NiAl, derived from measurements (three are those of functionals that match molecular beams, one of them RPBE), the mean absolute error was 0.41 eV (46% of the mean size) in rev-vdW-DF2, 0.50 (55%) in r²SCAN+rVV10, 0.35 (39%) in optB88-vdW and 0.16 (18%) in RPBE. On average rev-vdW-DF2 put the 7 from the gas 0.56 eV (77%) too low, the 5 splittings on the surface 0.29 eV (31%) too low and the 3 recombinations 0.28 eV (22%) too high. In rev-vdW-DF2, 29 differences between them of over 0.2 eV (0.87 on average) were 58% off, and 86% had the right sign. So rev-vdW-DF2 missed our pass mark (0.2 eV and 25%, with differences under 50% off and 85% right in sign). RPBE met it. Trends between faces are barely tested. No measured case had a halogen, a precursor or a large ligand, or was on Mo or a silicide.", "In all 26 whole reactions that were checked against tabulated enthalpies (of metal halides, carbonyls and RuO₄), all four methods put the way from the gaseous precursor to the film too far uphill, by a mean 1.6 to 1.9 eV a molecule (47% to 57% of the mean size). Their spread doesn't show this error, and how it's shared among the steps is unknown.", "That check is of clean faces. Among spectators only two values were checked, water's binding among O on Ru and CO's barrier to burning among O on Rh (with 0.44 of a layer, against the measured 0.5), and the mean absolute error was 0.18 eV (20% of the mean size) in rev-vdW-DF2, 0.33 (37%) in r²SCAN+rVV10, 0.18 (21%) in optB88-vdW and 0.27 (30%) in RPBE. These are too few for a pass.", "A lower arrangement may exist. A fragment that is no step's reactant has seldom had such a start.", "Of 161 random states and tops on covered faces, a search twice as long from another seed found one lower by over 0.1 eV for 29 (18%), by 1.12 eV at most, and only a higher one for 25. It found one for 1 of the 2 that had none.", "In 14 random cases with no spin in the narrower cells, VASP's r²SCAN+rVV10 gave the saddles' heights over their two ends within 0.008 eV of this program's on average (1.0% of their mean size), and 0.04 eV at worst."], "outcome": "The top is a saddle that was converged on DFT's forces, with a negative curvature along its mode. DFT relaxations from its two sides gave the structures before and after it. Those could stop at 0.05 eV/Å, so either may be a shelf and no true minimum.", "top_above_the_reactants_eV": {"covered": {"rev-vdW-DF2": 1.43, "r²SCAN+rVV10": 1.57, "optB88-vdW": 1.38, "RPBE": 1.71, "range": "0.33 eV, 22% of their mean size (0.19 eV without RPBE)"}, "clean": {"rev-vdW-DF2": 1.11, "r²SCAN+rVV10": 1.12, "optB88-vdW": 1.13, "RPBE": 1.3}}, "top_above_the_free_molecule_eV": {"covered": {"rev-vdW-DF2": 0.74, "r²SCAN+rVV10": 0.81, "optB88-vdW": 0.42, "RPBE": 2.15, "range": "1.73 eV, 168% of their mean size (0.39 eV without RPBE)", "signs": "agree"}, "clean": {"rev-vdW-DF2": -0.13, "r²SCAN+rVV10": -0.24, "optB88-vdW": -0.25, "RPBE": 1.78}}, "rise_of_the_top_from_the_clean_face_eV": {"rev-vdW-DF2": 0.87, "r²SCAN+rVV10": 1.05, "optB88-vdW": 0.67, "RPBE": 0.37, "range": "0.68 eV, 92% of their mean size (0.38 eV without RPBE)", "signs": "agree"}, "rates": {"about": "By transition-state theory, at kT/h over the highest in free energy of the top and the two sides, with no tunnelling, diffusion or count of equivalent paths. Where two fragments meet, a constant is per site, and is to be multiplied by both coverages. The adsorbate's atoms vibrate harmonically on a rigid slab, with imaginary modes and those under 50 cm⁻¹ raised to that, which understates the entropy of what is loosely bound. They leave out the layer's own vibrations and the entropy of its arrangements. The products apart have no energy here, so no rise to them is counted.", "°C": [200, 300, 400], "forward": {"rev-vdW-DF2_zero_point_change_to_the_top_eV": -0.12, "rev-vdW-DF2_prefactor_over_the_top_at_300_°C_per_s": "2.1e+12", "log10_rate_constant_per_s": {"rev-vdW-DF2": [-1.7, 0.8, 2.5], "r²SCAN+rVV10": [-3.1, -0.4, 1.5], "optB88-vdW": [-1.2, 1.2, 2.9], "RPBE": [-4.6, -1.6, 0.5], "range": [3.4, 2.8, 2.4], "range_without_RPBE": [1.9, 1.6, 1.4]}}, "from_the_gas": {"about": "Of an ideal gas that is trapped at every collision, and then either leaves or takes this step, on 15 sites a nm². It assumes a free way to where the path begins, which may be a ready hole in the layer, so the real chance may be orders of magnitude lower.", "collisions_per_site_and_s_at_10_Pa": [5200.0, 4700.0, 4300.0], "log10_chance_per_collision_if_the_way_in_is_free": {"rev-vdW-DF2": [-13.4, -12.0, -11.0], "r²SCAN+rVV10": [-14.2, -12.7, -11.6], "optB88-vdW": [-10.1, -9.3, -8.7], "RPBE": [-28.5, -24.5, -21.6], "range": [18.4, 15.2, 12.9], "range_without_RPBE": [4.1, 3.4, 2.9]}}}, "in_rev-vdW-DF2": {"apart": {"Ti(N(CH3)2)3(Cp)*": "it lies clear of the slab"}, "along_the_path": {"before": {"eV_against_the_top_on_the_structures_mesh": -1.37, "parting_C25–H27_Å": 1.11, "bonded": "it lies clear of the slab"}, "top": {"eV_against_the_top_on_the_structures_mesh": 0.0, "parting_C25–H27_Å": 1.93, "bonded": "H to 1 Si"}, "after": {"eV_against_the_top_on_the_structures_mesh": -0.2, "parting_C25–H27_Å": 2.75, "bonded": "H to 1 Si"}}, "at_the_top": {"bonds_to_the_slab_Å": {"H27–Si(s)": [1.56]}, "own_bonds_Å": {"Ti1–N6": 1.93, "C2–N6": 1.45, "N6–C7": 1.45, "Ti1–N15": 1.94, "C11–N15": 1.45, "N15–C16": 1.45, "Ti1–N24": 2.11, "C20–N24": 1.47, "N24–C25": 1.31, "Ti1–C29": 2.38, "Ti1–C31": 2.39, "C29–C31": 1.43, "Ti1–C33": 2.41, "C31–C33": 1.42, "Ti1–C35": 2.41, "C33–C35": 1.43, "Ti1–C37": 2.41, "C29–C37": 1.42, "C35–C37": 1.41}, "bader_charge_e": -0.32, "bader_charges_e": {"Ti1": 1.84, "C2": 0.34, "N6": -1.09, "C7": 0.34, "C11": 0.34, "N15": -1.1, "C16": 0.34, "C20": 0.3, "N24": -1.2, "C25": 0.56, "C29": -0.16, "C31": -0.14, "C33": -0.16, "C35": -0.15, "C37": -0.12}, "work_function_eV": {"the_layer_alone": 3.26, "with_it": 2.79}, "moment_of_the_cell_μB": 0.44, "wavenumbers_cm-1": "54i 36 40 49 51 56 66 76 81 87 103 111 117 133 143 173 191 199 205 221 227 232 249 253 258 270 284 314 337 352 370 397 403 540 546 559 598 603 751 772 779 800 830 833 856 871 896 928 936 949 1003 1014 1027 1036 1037 1052 1053 1057 1059 1076 1090 1107 1107 1124 1133 1139 1200 1222 1225 1249 1356 1359 1360 1382 1384 1391 1407 1408 1418 1420 1423 1426 1431 1432 1437 1437 1440 1452 1453 1455 1504 1665 2836 2842 2848 2854 2874 2875 2882 2882 2925 2962 2980 2987 3001 3011 3024 3026 3093 3115 3115 3121 3130 3142", "to_the_nearest_spectators_Å": ["C25–H(l) 2.27", "H36–H(l) 2.46", "H27–C(l) 2.50"], "structure_Å": "Ti1 0.00 0.00 5.22; C2 0.94 1.46 7.58; H3 0.01 1.00 7.95; H4 1.72 1.30 8.35; H5 0.77 2.55 7.51; N6 1.33 0.89 6.31; C7 2.53 1.51 5.79; H8 2.40 2.61 5.65; H9 3.38 1.37 6.49; H10 2.81 1.08 4.82; C11 0.11 -1.99 7.48; H12 0.53 -3.01 7.38; H13 -0.62 -2.03 8.31; H14 0.92 -1.32 7.76; N15 -0.51 -1.56 6.24; C16 -1.54 -2.51 5.83; H17 -1.12 -3.53 5.72; H18 -1.98 -2.22 4.86; H19 -2.36 -2.58 6.58; C20 2.33 -1.83 4.62; H21 1.85 -2.76 4.98; H22 3.16 -2.08 3.95; H23 2.73 -1.30 5.50; N24 1.34 -0.99 3.93; C25 1.27 -1.16 2.63; H26 0.48 -0.68 2.05; H27 2.31 -0.13 1.37; H28 1.86 -1.94 2.14; C29 -1.65 1.70 5.35; H30 -1.87 2.14 6.33; C31 -2.28 0.56 4.79; H32 -3.07 -0.02 5.25; C33 -1.69 0.31 3.53; H34 -1.95 -0.48 2.83; C35 -0.69 1.31 3.31; H36 -0.06 1.39 2.43; C37 -0.68 2.17 4.43; H38 -0.01 3.02 4.58; Si(s) 2.18 0.80 0.12; H(l) -0.45 -2.60 2.27; H(l) -1.04 3.36 1.33; C(l) 4.30 1.29 1.83"}}, "notes": ["Ti(N(CH3)2)3(Cp)* is bound differently on the clean face (N to 1 Si), so the two faces' values are of unlike states.", "In RPBE the reactant lies above the free molecule at this structure, so barriers and rates from that state mean little there."], "notes_on_the_results": {"doubts": ["The top, with the layer, moves an atom of the slab by about 1.22 Å, so it doesn't simply lie on the face as that was cut."]}, "run_times": ["a search for a fragment's layers with the learned potential PET-MAD (222 atoms): 10,465 s on 16 vCPUs (Intel Xeon).", "anneals by molecular dynamics, and relaxations with a learned potential, and not DFT (150 atoms): 163 s on one shared H100.", "relaxations with a learned potential, and not DFT (150 atoms): 2 s on one shared H100.", "rev-vdW-DF2 relaxation of a slab in our DFT code, 5 runs (150 atoms): 126 to 421 s each on 16 vCPUs (AMD EPYC, Intel Xeon).", "rev-vdW-DF2 single point on a slab in our DFT code, with a search for lower electronic states, 4 runs (150 to 188 atoms): 87 to 479 s each on 16 vCPUs (AMD EPYC, Intel Xeon).", "a search for a fragment's poses with the learned potential PET-MAD (134 atoms): 1,696 s on 16 vCPUs (AMD EPYC).", "a search for a step's saddles with the learned potential PET-MAD, 2 runs (134 to 188 atoms): 1,994 to 3,076 s each on 16 vCPUs (AMD EPYC).", "a search for a fragment's poses among spectators with the learned potential PET-MAD (188 atoms): 978 s on 16 vCPUs (AMD EPYC).", "rev-vdW-DF2 search for a saddle and its ends in our DFT code, with the learned potential PET-MAD choosing the steps (188 atoms): 4,095 s on 16 vCPUs (AMD EPYC).", "r²SCAN+rVV10 single point on a slab in our DFT code, with a search for lower electronic states, 2 runs (150 to 188 atoms): 143 to 646 s each on 16 vCPUs (AMD EPYC, Intel Xeon).", "optB88-vdW single point on a slab in our DFT code, with a search for lower electronic states, 2 runs (150 to 188 atoms): 191 to 323 s each on 16 vCPUs (Intel Xeon).", "RPBE single point on a slab in our DFT code, with a search for lower electronic states, 2 runs (150 to 188 atoms): 43 to 184 s each on 16 vCPUs (AMD EPYC).", "rev-vdW-DF2 force constants of an adsorbate by finite differences in our DFT code, 7 runs (188 atoms): 1,471 to 3,821 s each on 16 vCPUs (AMD EPYC, Intel Xeon)."]}